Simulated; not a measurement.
{"formula": "Cs2NaCaF6", "space_group": "Fm-3m", "property": "magnetic ground state among collinear orders", "method": {"name": "r²SCAN", "program": "dft", "known_error": "On oxides and halides that come out as metals without a U in our tests, it told rightly whether a magnet has a net moment or is an antiferromagnet in 25 of 44, and gave moments to 32 of 38 that have no magnetic order. Its competing phases and elements may have used any of our builds. Put on one zero, their energies agreed within 0.13 meV per atom in nine of ten, but about one magnetic run in fifty ended in another state."}, "notes": ["The moments are spins alone, and a site's is that within a sphere whose radius is about 0.4 of its atom's shortest bond.", "r²SCAN can give a metal moments that are too large, or that the real one lacks, and can choose the wrong order."], "caution": "Some of these results are doubtful; see the notes after them.", "structure": {"cell": {"a": 9.03}, "sites": [["Cs", "8c", 0.25, 0.25, 0.25], ["Na", "4a", 0, 0, 0], ["Ca", "4b", 0.5, 0.5, 0.5], ["F", "24e", 0.2525, 0, 0]], "relaxed_in": "r²SCAN", "starting_structure": "a calculated one from the Alexandria database"}, "values": {"magnetic_order": "ferromagnetic", "kind_of_order_is_decided_in_this_method": false, "net_moment_μB_per_formula_unit": 1.0, "magnetisation_T": 0.063, "site_moments_μB": {"F": 0.16}, "spin_polarisation_at_fermi_level_percent": -100, "whole_band_gap_of_the_insulating_spin_eV": 8.45, "list_of_orders": [{"order": "parallel spins", "energy_meV_per_magnetic_atom": 0}, {"order": "parallel spins on F with the smaller F opposed (0.2 μB on only 1/3 of the F)", "energy_meV_per_magnetic_atom": 3.7}, {"order": "spins opposed in none of the F–F pairs at 3.16 Å and half at 3.22 Å", "energy_meV_per_magnetic_atom": 4.4}, {"order": "spins opposed in 2/3 of the F–F pairs at 3.16 Å and 2/3 at 3.22 Å (0.2 μB on only 2/3 of the F)", "energy_meV_per_magnetic_atom": 4.4}]}, "ground_state": {"method": "r²SCAN", "program": "dft", "energy_above_hull_meV_per_atom": 75}, "notes_on_the_results": {"notes": ["By their coarse meshes of k-points, the list's energies can be several meV off.", "The polarisation is averaged over about 0.1 eV, and is negative since it favours the minority spin.", "The magnetic order is undecided, since the lowest states are too close to rank with confidence. One of them has opposed spins and no net moment, and the values are for another.", "This is the lowest state found from 12 collinear starts. The list's distances and energies, per F, are from rougher runs with fewer k-points, on the structure relaxed from parallel spins. With the two compared states relaxed and with the full k-points, the best other state (spins opposed in 2/3 of the pairs at 3.16 Å and 2/3 at 3.22 Å) lies 3.5 meV per F higher. The list leaves out further states, from +5.7 up.", "It is a half-metal, with its gap in the majority spin. The crystal's carriers and moments are those of holes in its anions' p bands. A functional without exact exchange spreads such holes too far, and so can a hybrid on the same symmetric structure. A real crystal would probably trap them, on single anions or in bonds between two, and not be a magnetic metal."]}}